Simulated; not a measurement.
{"formula": "TlV5S8", "space_group": "Cm", "property": "electronic permittivity and Born charges", "method": {"name": "HSE06 perturbation theory, with the ions held, on the structure from r²SCAN, in its magnetic order and averaged over that order's domains", "program": "dft", "known_error": "In our tests of HSE06 on 15 magnetic insulators, beside four in which it gave no value or didn't finish, the electronic permittivity was typically 6% from the measured one, and no crystal's mean error was much over 10%, except in two compounds of Eu, whose values were 20 and 51% too high."}, "notes": ["The indices and the reflectance, at normal incidence, hold well below the gap and above the vibrations, and the polarisability is by Clausius and Mossotti's relation. A single permittivity is a mean over directions, and the single index and the reflectance follow from the mean electronic permittivity. The principal indices are listed lowest first, and the birefringence is their spread.", "Tensors have x along a and y in the plane of a and b, and a Born tensor is that of the atom at its site's listed position, with a row for each direction of the field. An element's sites are numbered in the structure's order.", "The structure's stability wasn't tested in HSE06.", "The values leave out spin–orbit coupling.", "The remaining notes are on the crystal's structure and ground state.", "r²SCAN can choose the wrong magnetic order, or give one to a crystal that really has none."], "caution": "Some of these results are doubtful; see the notes after them.", "structure": {"cell": {"a": 17.69, "b": 3.495, "c": 8.598, "beta": 105.21}, "sites": [["Tl", "2a", 0, 0, 0], ["V", "2a", 0.1534, 0, 0.4715], ["V", "2a", 0.2067, 0, 0.8414], ["V", "2a", 0.4902, 0, 0.4981], ["V", "2a", 0.7841, 0, 0.1401], ["V", "2a", 0.8462, 0, 0.5097], ["S", "2a", 0.0718, 0, 0.6522], ["S", "2a", 0.2594, 0, 0.3322], ["S", "2a", 0.3327, 0, 0.0032], ["S", "2a", 0.4116, 0, 0.6785], ["S", "2a", 0.5799, 0, 0.3169], ["S", "2a", 0.6586, 0, 0.9797], ["S", "2a", 0.7372, 0, 0.6525], ["S", "2a", 0.9214, 0, 0.3272]], "relaxed_in": "r²SCAN", "starting_structure": "a measured one from the Crystallography Open Database"}, "values": {"electronic_permittivity": 10.5, "refractive_index": 3.24, "principal_refractive_indices": [3.001, 3.246, 3.469], "birefringence": 0.468, "reflectance_below_the_gap": 0.28, "electronic_polarisability_Å3_per_formula_unit": 46.6, "electronic_permittivity_tensor": [[9.46, 0, 0.7], [0, 12.0, 0], [0.7, 0, 10.1]], "born_charges_e": [{"site": "Tl", "mean": 2.45, "tensor": [[2.45, 0, -0.09], [0, 1.92, 0], [0.22, 0, 3.0]]}, {"site": "V1", "mean": 3.15, "tensor": [[2.93, 0, 0.04], [0, 3.9, 0], [0.11, 0, 2.62]]}, {"site": "V2", "mean": 2.07, "tensor": [[1.86, 0, 0.35], [0, 1.96, 0], [0.27, 0, 2.38]]}, {"site": "V3", "mean": 2.41, "tensor": [[2.81, 0, 0.49], [0, 2.75, 0], [0.09, 0, 1.67]]}, {"site": "V4", "mean": 1.98, "tensor": [[1.47, 0, 0.62], [0, 2.04, 0], [0, 0, 2.43]]}, {"site": "V5", "mean": 2.39, "tensor": [[2.39, 0, 0.02], [0, 2.55, 0], [-0.09, 0, 2.23]]}, {"site": "S1", "mean": -2.12, "tensor": [[-2.91, 0, -1.02], [0, -1.5, 0], [-0.86, 0, -1.97]]}, {"site": "S2", "mean": -2.34, "tensor": [[-1.71, 0, 0.05], [0, -2.66, 0], [0.5, 0, -2.66]]}, {"site": "S3", "mean": -1.15, "tensor": [[-1.63, 0, -0.19], [0, -1.08, 0], [-0.02, 0, -0.74]]}, {"site": "S4", "mean": -1.58, "tensor": [[-1.05, 0, -0.03], [0, -1.81, 0], [-0.26, 0, -1.89]]}, {"site": "S5", "mean": -2.38, "tensor": [[-1.8, 0, 0.03], [0, -3.1, 0], [-0.43, 0, -2.26]]}, {"site": "S6", "mean": -1.12, "tensor": [[-1.66, 0, -0.13], [0, -1.13, 0], [0.13, 0, -0.56]]}, {"site": "S7", "mean": -2.3, "tensor": [[-1.73, 0, 0.58], [0, -2.77, 0], [0.78, 0, -2.4]]}, {"site": "S8", "mean": -1.45, "tensor": [[-1.43, 0, -0.73], [0, -1.07, 0], [-0.44, 0, -1.85]]}]}, "ground_state": {"method": "r²SCAN", "program": "dft", "energy_above_hull_meV_per_atom": 0, "magnetic_order": "ferrimagnetic"}, "notes_on_the_results": {"notes": ["For one entry of the Born tensor of the site V5, r²SCAN gives −0.36 e and HSE06 gives 2.55 e. So large a difference is rare in our runs, and either calculation's Born charges may be far off, as may any figure that rests on them.", "Where the gap without exact exchange is narrow or closed, as it is here, HSE06's electronic permittivity can be far off.", "The remaining notes are on the crystal's structure and ground state.", "Its volume ends 8% larger than in the measured structure from which it began, which is beyond the usual error.", "The crystal's relaxation began in space group C2 with 14 atoms in the primitive cell, and didn't keep that symmetry.", "Calculated moments can open a gap as narrow as this crystal's in one that is really a metal, as r²SCAN's do in TaSe₂, though a real gap may also be wider."]}, "run_times": {"this_property": ["HSE06 single point (14 atoms, 36 k-points, spin-polarised): 75 s on 16 vCPUs (AMD EPYC).", "HSE06 DFPT permittivity and Born charges with their ground state (14 atoms, 36 k-points, further k-points of its own for the field's response, spin-polarised): 35 min on 32 vCPUs (Intel Xeon).", "Together these used 19 vCPU-hours."]}}